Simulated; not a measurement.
{"formula": "Ni5Si3", "space_group": "C2/c", "property": "optical response and colour of a metal", "method": {"name": "r²SCAN", "program": "dft", "known_error": "In our tests on 21 metals, its reflectance near 633 nm missed the measured one by 4 percentage points in the median, but by 19 to 28 in copper, TiN and AuAl₂, and in an earlier test by 38 in VN."}, "notes": ["The spectrum is that of independent particles, without local fields or spin–orbit coupling. The free electrons' damping isn't calculated, but taken as 0.1 eV. The transitions between bands are smeared by 0.1 eV, and their lifetimes, which would smooth peaks and dips, are left out.", "A reflectance is a flat surface's at normal incidence, and the colour is that of its mirror reflection in daylight. They and ε are means over polarisations. The film is free-standing and has that mean ε, and the sunlight is AM1.5G. The sphere is far smaller than the wavelength, and a value for a range is a mean over photon energy.", "The lowest plasmon is taken as the first energy at which ε₁ rises through zero with an ε₂ under 2, or under 5 if that zero is sharp. The strongest peak of energy loss can lie far higher. Over 8 eV ε₁ often grazes zero, so the plasmon can be many eV wide, and another zero could have counted. Its energy hasn't been tested against measurement."], "caution": "The crystal's structure or ground state is in some doubt; see the notes after the results.", "values": {"unscreened_plasma_energy_of_free_electrons_eV": 3.67, "least_unscreened_plasma_energy_over_polarisations_eV": 3.52, "polarisation_of_plasmon_and_onset": "none, as they are those of the mean ε", "lowest_plasmon_eV": 20.37, "interband_onset_eV": null, "reflectance_percent": {"450 nm": 39, "550 nm": 52, "633 nm": 57, "650 nm": 58}, "permittivity_at_633_nm": {"ε1": -4.9, "ε2": 15}, "interband_ε2": {"0.5 eV": 76, "0.75 eV": 52, "1 eV": 38, "1.25 eV": 25, "1.5 eV": 21, "2 eV": 14, "3 eV": 8.2, "5 eV": 11}, "plasmonic_quality_−ε1/ε2_at_633_nm": 0.33, "colour_CIELAB": {"L*": 77, "a*": 0, "b*": 13, "C*": 13}, "sunlight_absorbed_by_an_opaque_piece_percent": 41, "daylight_through_a_10_nm_film_percent": 34, "width_of_hyperbolic_range_eV": 0.0, "absorption_of_a_small_sphere_in_water_um2_per_um3": {"400 to 700 nm": 23, "700 to 1350 nm": 5.5}, "mean_interband_ε2_from_800_to_2500_nm": 39}, "structure": {"cell": {"a": 10.45, "b": 6.497, "c": 6.119, "beta": 120.62}, "sites": [["Ni", "4c", 0.25, 0.25, 0], ["Ni", "8f", 0.069, 0.2493, 0.1374], ["Ni", "8f", 0.1806, 0.4088, 0.5816], ["Si", "4e", 0, 0.5968, 0.25], ["Si", "8f", 0.1464, 0.0631, 0.5546]], "relaxed_in": "r²SCAN", "starting_structure": "a guess, made by putting other elements into another crystal's structure, and relaxing or resizing it with learned potentials"}, "ground_state": {"method": "r²SCAN", "program": "dft", "energy_above_hull_meV_per_atom": 27, "magnetic_order": "none"}, "notes_on_the_results": {"notes": ["The free electrons' plasma energy is 3.67 eV (3.8 at 51° from c, 3.7 along b and 3.5 at 21° from a). The mean ε₁ first rises through zero at 2.71 eV, but with an ε₂ of 8.7 that is too damped to count as a plasmon. The lowest zero that is sharp, or has little loss, is the plasmon at 20.37 eV.", "Up to 8 eV, the mean ε₂ of the transitions between bands has a local peak of 11 at 5.2 eV. It is already over 1 at 0.3 eV, the lowest energy that is looked at, so no onset is given. A clear window, in which it stays under 1 just above the plasmon, is looked for only where the plasmon lies under 5 eV.", "At 633 nm, depending on the polarisation, the reflectance runs from 52 to 60%, a contrast of 9 points by the unrounded values.", "The absorption of a small sphere of it in water has no strong, clear peak between 0.5 and 5 eV. The sphere's plasmon needs ε₁ near −3.5 and a small ε₂.", "From 1.13 eV to 1.85 eV, ε₁ is negative for one polarisation and positive for another, and that is the widest of several such stretches. But to count as hyperbolic it has to be larger in size than ε₂ in both, and no such range is 0.05 eV wide. Within that stretch it comes nearest at 1.28 eV, where ε is −20 + 26i at 52° from c and 3.7 + 22i at 21° from a.", "The remaining notes are on the crystal's structure and ground state.", "Learned potentials relaxed some other structures of this formula and put them higher, and DFT didn't calculate them, so one may still be lower."]}, "run_times": {"this_property": ["r²SCAN single point with independent-particle optics (16 atoms, 7×7×7 k-mesh, 109 empty bands): 22 min on 16 vCPUs (AMD EPYC)."]}}